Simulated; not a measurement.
{"formula": "CoNi4Pt", "space_group": "Imma", "property": "magnetic ground state among collinear orders", "method": {"name": "r²SCAN", "program": "dft", "known_error": "On metals of V to Ni other than oxides and halides in our tests, it told rightly whether a magnet has a net moment or is an antiferromagnet in 82 of 96, made strong magnets' net moments 14% too large on average, and gave moments to 13 of 22 that have no magnetic order. Its competing phases and elements may have used any of our builds. Put on one zero, their energies agreed within 0.13 meV per atom in nine of ten, but about one magnetic run in fifty ended in another state."}, "notes": ["The moments are spins alone, and a site's is that within a sphere whose radius is about 0.4 of its atom's shortest bond.", "A label such as Ni1 counts that element's sites, in the structure's order.", "The values with spin–orbit coupling rest on a further run, with no atom moved and the spins started along c. All the others leave it out.", "Moments that are too large can reverse the polarisation's sign, as they do in iron.", "r²SCAN puts the magnetic metals Cr, Fe and Co too low in energy beside many of their compounds, so one that has been made can seem unstable, most of all where that element is among its competing phases.", "In our tests r²SCAN made most magnetic metals' net moments too large, a few by over half. A weak moment can be several times too large, and even a large one may not be real."], "caution": "Some of these results are doubtful; see the notes after them.", "structure": {"cell": {"a": 4.083, "b": 15.916, "c": 4.244}, "sites": [["Co", "4e", 0, 0.25, 0.4284], ["Ni", "8h", 0, 0.0966, 0.458], ["Ni", "8h", 0, 0.173, 0.935], ["Pt", "4a", 0, 0, 0]], "relaxed_in": "r²SCAN", "starting_structure": "a calculated one from the Alexandria database"}, "values": {"magnetic_order": "ferromagnetic", "kind_of_order_is_decided_in_this_method": true, "net_moment_μB_per_formula_unit": 5.23, "magnetisation_T": 0.88, "site_moments_μB": {"Co": 2.06, "Ni1": 0.82, "Ni2": 0.82, "Pt": 0.3}, "spin_polarisation_at_fermi_level_percent": -75, "with_spin_orbit": {"sizes_of_spin_moments_μB": {"Co": 2.05, "Ni": 0.79, "Pt": 0.28}, "net_spin_moment_μB_per_formula_unit": 5.1}, "without_it_on_the_same_k_points": {"sizes_of_spin_moments_μB": {"Co": 2.05, "Ni": 0.8, "Pt": 0.29}, "net_spin_moment_μB_per_formula_unit": 5.13}, "list_of_orders": [{"order": "parallel spins", "energy_meV_per_magnetic_atom": 0}, {"order": "spins opposed in none of the Ni1–Ni2 pairs at 2.36 Å, none at 2.42 Å, none of the Co–Ni2 pairs at 2.43 Å, none of the Co–Co pairs at 2.54 Å and all of the Ni1–Ni1 pairs at 3.10 Å", "energy_meV_per_magnetic_atom": 12.4}, {"order": "spins opposed in none of the Ni1–Ni2 pairs at 2.36 Å, half at 2.42 Å, none of the Co–Ni2 pairs at 2.43 Å, half of the Co–Co pairs at 2.54 Å and none of the Ni1–Ni1 pairs at 3.10 Å", "energy_meV_per_magnetic_atom": 78}, {"order": "spins opposed in all of the Ni1–Ni2 pairs at 2.36 Å, half at 2.42 Å, none of the Co–Ni2 pairs at 2.43 Å, half of the Co–Co pairs at 2.54 Å and all of the Ni1–Ni1 pairs at 3.10 Å (0.2 to 0.8 μB on Ni)", "energy_meV_per_magnetic_atom": 96}]}, "ground_state": {"method": "r²SCAN", "program": "dft", "energy_above_hull_meV_per_atom": 104}, "notes_on_the_results": {"notes": ["By their coarse meshes of k-points, the list's energies can be several meV off.", "The polarisation is averaged over about 0.1 eV, and is negative since it favours the minority spin.", "This is the lowest state found from 28 collinear starts. The list's distances and energies, per Co or Ni atom, are from rougher runs with fewer k-points, on the structure relaxed from parallel spins. With the two compared states relaxed and with the full k-points, the best other state lies 9.3 meV per Co or Ni atom higher. The list leaves out further states, from +79 up."]}}